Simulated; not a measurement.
{"formula": "BaSr3Si2", "space_group": "Pmc2_1", "property": "spin–orbit splittings at the band edges", "method": {"name": "r²SCAN with spin–orbit coupling", "program": "dft", "known_error": "In our tests on 11 semiconductors with no atom heavier than tellurium, r²SCAN's split-off energies were typically 5% under the measured ones (in Carrier and Wei, arXiv:cond-mat/0403409), while its gaps are usually too narrow, and its spin splittings have had only one test against measurement (Sakano et al., arXiv:1205.3005)."}, "notes": ["The bands, and so the gap, were made self-consistent with spin–orbit coupling, with no atom moved."], "caution": "The crystal's structure or ground state is in some doubt; see the notes after the results.", "structure": {"cell": {"a": 5.198, "b": 9.618, "c": 8.353}, "sites": [["Ba", "2a", 0, 0.0756, 0], ["Sr", "2a", 0, 0.3314, 0.3726], ["Sr", "2b", 0.5, 0.174, 0.6678], ["Sr", "2b", 0.5, 0.4254, 0.0439], ["Si", "2a", 0, 0.3547, 0.7589], ["Si", "2b", 0.5, 0.1516, 0.2786]], "relaxed_in": "r²SCAN", "starting_structure": "a calculated one from the Alexandria database"}, "values": {"r²SCAN_gap_without_the_coupling_eV": 0.34, "r²SCAN_gap_with_the_coupling_eV": 0.34, "valence_top_at": "Γ", "conduction_bottom_at": "Γ", "valence_spin_splitting_meV": 0, "valence_spin_splitting_coefficient_α_eV_Å": 0.08, "conduction_spin_splitting_meV": 0, "conduction_spin_splitting_coefficient_α_eV_Å": 0.07}, "ground_state": {"method": "r²SCAN", "program": "dft", "energy_above_hull_meV_per_atom": 4, "magnetic_order": "none"}, "notes_on_the_results": {"notes": ["Without the coupling, neither edge is a threefold level that lies clear of the other bands, so no split-off energy is given.", "Spins at the valence edge: the band's two branches lie within 1 meV of each other. Near Γ they part by 2αk, with a linear coefficient α of 0.08 eV Å along [1 0 0] and next to nothing across it. The spins keep mostly to one axis, along [0 1 0]. Their component along it makes up 100% of their squared length, with each direction of k weighted by its splitting squared. Rashba's pattern makes up 56% of the spins' squared length, with the same weights.", "Spins at the conduction edge: the band's two branches lie within 1 meV of each other. Near Γ they part by 2αk, with a linear coefficient α of 0.07 eV Å along [1 0 0] and next to nothing across it. The spins keep mostly to one axis, along [0 1 0]. Their component along it makes up 100% of their squared length, with each direction of k weighted by its splitting squared. Rashba's pattern makes up 51% of the spins' squared length, with the same weights.", "The remaining notes are on the crystal's structure and ground state.", "In r²SCAN, a gap as narrow as this crystal's is often half the real one, or less."]}, "run_times": {"this_property": ["r²SCAN+SOC single point with band energies (12 atoms, 54 k-points, with a search for the band edges over many further k-points): 2.2 min on 16 vCPUs (AMD EPYC)."]}}